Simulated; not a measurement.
{"case": "C in place of Si at the interface of CoSi₂(110) on Si(110)", "method": "The results below are calculated by density functional theory, and not measured. Each follows the name of its functional. The learned potential PET-MAD relaxed 227 starting structures. From its lowest, r²SCAN in our DFT code (PAW, 500 eV, Gaussian smearing of 0.1 eV) relaxed 15 to 0.02 eV/Å on a shifted 3×3 k-mesh, and gave the listed sites' values on 6×5. The slab has a dipole correction. Its two ends are held, at the distance that PET-MAD's relaxation or else the clean cell gave, unless r²SCAN's stress across it was over 0.3 GPa and so reset that. HSE06, also in our DFT code, ran on the whole cell at r²SCAN's structures. Its value is its difference from r²SCAN on 4×3, added to r²SCAN's. Taking that on 3×3 instead moves the energies and shifts that are given by up to 0.01 eV. For 5 of HSE06's sites our DFT code warned that a state with a gap or unpaired electrons might lie lower, which wasn't pursued. Band edges are the bulk crystal's in the same functional, placed in the cell by the potential at its atoms. For the lower density, only each region's lowest site, and any undistorted rival of a distorted one, were relaxed again by r²SCAN in a wider cell, with spin where they had it and values on 3×3. The meshes leave a change of under about 0.03 eV between the densities unresolved. A site has spin only where a moment is given. Nothing has spin–orbit coupling.", "check_against_measurements": "This method failed its check against measurements: r²SCAN missed 14 segregation and partition energies at silicides and germanides by 0.46 eV (root mean square), against 0.28 eV for guessing zero, though nearly all of those rest on one study each and about half weren't at equilibrium. Its shifts at the lowest site missed 22 measured changes in the effective barrier, mostly at unknown densities of dopant, by 0.26 eV, against 0.29 eV for guessing no change, and had the right sign for only 11 of the 15 that were 0.1 eV or more. No measurement tested the segregation energy from the semiconductor's interior, which site is lowest, the barriers themselves, or any value in HSE06 or at the lower density.", "numerical_checks": "In 24 cases at contacts, r²SCAN single points in VASP came within 0.08 eV of our DFT code's for one segregation energy each and any shift, and a finer k-mesh moved those by up to 0.04 eV. A longer search found no lower site for that energy but for a form of Se in Si that only a dense sheet can take. A slab thinner by a fifth moved four dopants' energies at one contact by up to 0.07 eV from the semiconductor's interior and 0.13 eV from the metal's.", "limits": "This is one ordered interface at 0 K, with one dopant atom in each cell. It has no steps, dislocations, vacancies, clusters or second phases, which can dominate a real sample, and nothing tests whether so much of the dopant would dissolve.", "interface": "Calculated figures here are r²SCAN's, unless another method is named. CoSi₂ (fluorite type, space group Fm-3m, with a = 5.32 Å before straining) is laid with its (110) face on Si(110), and its [0 0 1] direction along the semiconductor's [0 0 1]. The semiconductor has r²SCAN's own lattice, and the contact is strained to fit it, by +2.4% both along that direction and across it. That leaves it under a mean tension of 4.4 GPa, which a relaxed film lacks. That stress lowers a dopant's energy inside the contact by about 0.14 eV for each 5 Å³ that it adds, and does the opposite for one that shrinks the crystal. The Si ends in a plane of 6 Si. The next plane has 6 Si and 3 Co, and the one over it 6 Si and 3 Co. The bonds from the semiconductor to the contact, up to 1.2 times the sum of the covalent radii, are 3 Si–Si of 2.34 Å and 3 Si–Co of 2.32 Å. The slab has 29 Å of the semiconductor under 15 Å of the contact. The contact's far face is held on the strained crystal's sites, and is bare. Hydrogen closes every bond of the semiconductor's far face. The learned potential PET-MAD searched over where each crystal ends and how the two lie, with single atoms of Co and Si added or removed, and r²SCAN relaxed 7 of its lowest structures. The lowest of those was taken. Short anneals with that potential then found no lower arrangement of the same atoms. The search may have missed a lower structure, and kept only abrupt ones, so any mixing or further reaction of the two crystals is left out. The structure wasn't compared with a measured one.", "definitions": "The segregation energy is that of the cell with C on the lowest site found at the interface, less that with it on the lowest found in one side's interior, both in place of Si. It is negative where the dopant prefers the interface, which reaches from about 5.1 Å under the boundary to 3.7 Å over it. The boundary is the height at which Si, below, meets CoSi₂. The energies in sites count from that lowest site at the interface. Every cell is neutral and has one dopant, so in an interior too the dopants form a sheet. Its carriers can pass to the other side, 1 to 2 nm away, so that reference isn't a bulk crystal's at a set Fermi level. The shift is the doped cell's barrier for electrons less the clean cell's, from the electrostatic potential at the deep atoms of each side, so that it includes any band bending in the first 1 to 2 nm. The barrier for holes changes by as much the other way. A barrier lies between the Fermi level and a band edge of bulk Si, and is negative where the Fermi level is in that band. C was also tried in place of Co or as an interstitial, with DFT only where the potential put that near the lowest. Sites that replace different atoms are compared at the chemical potentials that the crystals Si and CoSi₂ set.", "warnings": ["In r²SCAN the fit leaves CoSi₂ under a mean tension of 4.4 GPa, which can move a misfitting dopant's energy there by tenths of an eV from a relaxed film's.", "Some of these results are doubtful; see the notes after them."], "dopant_density_in_1e14_per_cm2": 1.59, "segregation_energy_eV": {"from the interior of Si": {"r2SCAN": -0.21, "HSE06": -0.21}, "from the interior of CoSi₂": {"r2SCAN": -2.18, "HSE06": -2.23}}, "electron_barrier_shift_eV": {"r2SCAN": 0.02, "HSE06": 0.02}, "lowest_site_at_the_interface": {"relaxed_in": "r2SCAN", "place": "the second atomic layer of Si", "sort": "in place of Si", "height_over_the_boundary_A": -2.9, "neighbours": "4 Si at 1.98 to 2.02 Å", "replaces_atom": 88}, "partition_energy_eV": {"inside CoSi₂ less inside Si": {"r2SCAN": 1.97, "HSE06": 2.01}}, "barriers_eV": {"r2SCAN": {"clean": {"for electrons": 0.33, "for holes": 0.45}, "doped": {"for electrons": 0.35, "for holes": 0.43}}, "HSE06": {"clean": {"for electrons": 0.45, "for holes": 0.7}, "doped": {"for electrons": 0.47, "for holes": 0.68}}}, "at_a_lower_density_in_r2SCAN": {"dopant_density_in_1e14_per_cm2": 0.8, "segregation_energy_eV": {"from the interior of Si": -0.21, "from the interior of CoSi₂": -2.0}, "electron_barrier_shift_eV": 0.01, "neighbours_at_the_interface": "4 Si at 1.99 to 2.01 Å"}, "over_all_sorts_of_site_in_r2SCAN": {"lowest_sort": {"at the interface": "as an interstitial", "inside Si": "in place of Si", "inside CoSi₂": "in place of Co"}, "segregation_energy_eV": {"from the interior of Si": -0.33, "from the interior of CoSi₂": -1.08}, "electron_barrier_shift_eV": 0.19}, "sites": [{"relaxed_in": "r2SCAN", "place": "the interior of Si", "sort": "in place of Si", "height_over_the_boundary_A": -16.4, "neighbours": "4 Si at 1.99 to 2.04 Å", "replaces_atom": 45, "counts_as_the_interface": false, "energy_eV": {"r2SCAN": 0.21, "HSE06": 0.21}}, {"relaxed_in": "r2SCAN", "place": "the fifth atomic layer of Si", "sort": "in place of Si", "height_over_the_boundary_A": -8.7, "neighbours": "4 Si at 1.99 to 2.04 Å", "replaces_atom": 53, "counts_as_the_interface": false, "energy_eV": {"r2SCAN": 0.19}}, {"relaxed_in": "r2SCAN", "place": "the third atomic layer of Si", "sort": "in place of Si", "height_over_the_boundary_A": -4.9, "neighbours": "4 Si at 1.99 to 2.03 Å", "replaces_atom": 85, "counts_as_the_interface": true, "energy_eV": {"r2SCAN": 0.14, "HSE06": 0.15}, "electron_barrier_shift_eV": {"r2SCAN": 0.0, "HSE06": 0.0}}, {"relaxed_in": "r2SCAN", "place": "the third atomic layer of Si", "sort": "in place of Si", "height_over_the_boundary_A": -4.8, "neighbours": "4 Si at 2.00 to 2.03 Å", "replaces_atom": 86, "counts_as_the_interface": true, "energy_eV": {"r2SCAN": 0.2}, "electron_barrier_shift_eV": {"r2SCAN": 0.02}}, {"relaxed_in": "r2SCAN", "place": "the second atomic layer of Si", "sort": "in place of Si", "height_over_the_boundary_A": -2.9, "neighbours": "4 Si at 1.99 to 2.02 Å", "replaces_atom": 87, "counts_as_the_interface": true, "energy_eV": {"r2SCAN": 0.18}, "electron_barrier_shift_eV": {"r2SCAN": 0.08}}, {"relaxed_in": "r2SCAN", "place": "the second atomic layer of Si", "sort": "in place of Si", "height_over_the_boundary_A": -2.9, "neighbours": "4 Si at 1.98 to 2.02 Å", "replaces_atom": 88, "counts_as_the_interface": true, "energy_eV": {"r2SCAN": 0.0, "HSE06": 0.0}, "electron_barrier_shift_eV": {"r2SCAN": 0.02, "HSE06": 0.02}}, {"relaxed_in": "r2SCAN", "place": "the first atomic layer of Si", "sort": "in place of Si", "height_over_the_boundary_A": -1.0, "neighbours": "4 Si at 1.95 to 2.06 Å", "replaces_atom": 89, "counts_as_the_interface": true, "energy_eV": {"r2SCAN": 0.25}, "electron_barrier_shift_eV": {"r2SCAN": 0.06}}, {"relaxed_in": "r2SCAN", "place": "the interface", "sort": "as an interstitial", "height_over_the_boundary_A": -0.2, "neighbours": "4 Si at 1.85 to 1.92 Å", "largest_move_of_another_atom_A": 1.0, "counts_as_the_interface": true, "energy_eV": {"r2SCAN": -0.09}, "electron_barrier_shift_eV": {"r2SCAN": 0.18}}, {"relaxed_in": "r2SCAN", "place": "the interface", "sort": "as an interstitial", "height_over_the_boundary_A": -0.2, "neighbours": "4 Si at 1.86 to 1.91 Å", "largest_move_of_another_atom_A": 0.9, "counts_as_the_interface": true, "energy_eV": {"r2SCAN": -0.12, "HSE06": -0.14}, "electron_barrier_shift_eV": {"r2SCAN": 0.19, "HSE06": 0.24}}, {"relaxed_in": "r2SCAN", "place": "the interior of CoSi₂", "sort": "in place of Si", "height_over_the_boundary_A": 8.2, "neighbours": "4 Co at 1.93 to 1.97 Å", "replaces_atom": 134, "moved_off_that_site_A": 0.5, "counts_as_the_interface": false, "energy_eV": {"r2SCAN": 2.18, "HSE06": 2.23}}, {"relaxed_in": "r2SCAN", "place": "the interior of CoSi₂", "sort": "in place of Co", "height_over_the_boundary_A": 10.1, "neighbours": "4 Si at 1.98 to 2.11 Å", "replaces_atom": 136, "moved_off_that_site_A": 0.5, "counts_as_the_interface": false, "energy_eV": {"r2SCAN": 0.95}}], "change_in_an_electrons_potential_energy": {"about": "In r²SCAN, with the dopant on that lowest site: the median over the other atoms in slices of 4 Å, against the deep atoms of Si.", "height_over_the_boundary_A": [-30, -26, -21, -17, -13, -10, -6, -2, 2, 6, 10, 15], "eV": [0.0, 0.0, 0.0, 0.0, 0.0, 0.01, -0.01, -0.05, -0.02, -0.02, -0.02, -0.02]}, "structures": {"about": "Cartesian positions in Å, both relaxed in r²SCAN. The doped one has the lowest site at the interface, and began from PET-MAD's relaxed structure. Atoms count from 1.", "cell": [[3.8496, 5.4442, 0.0], [-7.6993, 5.4442, 0.0], [0.0, 0.0, 59.6673]], "boundary_z": 37.56, "held_atoms": [1, 2, 3, 4, 13, 14, 15, 16, 25, 26, 27, 28, 37, 38, 39, 40, 41, 42, 142, 143, 144, 145, 146, 147, 160, 161, 162, 163, 164, 165, 178, 179, 180, 181, 182, 183], "clean": ["Si -1.931 8.171 7.786", "Si -3.855 4.066 7.786", "Si -3.855 5.439 9.695", "Si -1.931 6.798 9.695", "Si -1.931 8.159 11.618", "Si -3.856 4.076 11.617", "Si -3.856 5.435 13.541", "Si -1.931 6.797 13.541", "Si -1.932 8.156 15.465", "Si -3.856 4.073 15.465", "Si -3.857 5.433 17.390", "Si -1.932 6.794 17.390", "Si 1.919 2.726 7.786", "Si -3.856 9.510 7.786", "Si 3.844 5.439 9.695", "Si -5.780 6.798 9.695", "Si 1.919 2.715 11.618", "Si -3.856 9.520 11.617", "Si 3.843 5.435 13.541", "Si -5.781 6.797 13.541", "Si 1.918 2.712 15.465", "Si -3.856 9.518 15.465", "Si 3.842 5.433 17.390", "Si -5.782 6.794 17.390", "Si -1.930 2.726 7.786", "Si -0.006 4.066 7.786", "Si -0.006 5.439 9.695", "Si 1.919 6.798 9.695", "Si -1.931 2.715 11.617", "Si -0.006 4.075 11.617", "Si -0.007 5.435 13.541", "Si 1.918 6.797 13.540", "Si -1.932 2.712 15.465", "Si -0.007 4.073 15.465", "Si -0.007 5.433 17.390", "Si 1.918 6.794 17.390", "H -1.930 7.303 6.570", "H -3.856 4.933 6.570", "H -5.779 7.303 6.570", "H -3.856 10.378 6.570", "H -1.930 1.859 6.569", "H -0.006 4.934 6.570", "Si -1.933 8.154 19.315", "Si -3.857 4.071 19.314", "Si -3.858 5.431 21.239", "Si -1.933 6.792 21.240", "Si -1.933 8.152 23.165", "Si -3.858 4.069 23.162", "Si -3.859 5.429 25.087", "Si -1.934 6.790 25.090", "Si -1.934 8.149 27.016", "Si -3.859 4.066 27.010", "Si -3.859 5.426 28.933", "Si -1.934 6.787 28.943", "Si -1.935 8.147 30.871", "Si -3.859 4.063 30.853", "Si 1.917 2.710 19.315", "Si -3.857 9.515 19.314", "Si 3.841 5.431 21.239", "Si -5.782 6.792 21.240", "Si 1.916 2.708 23.165", "Si -3.858 9.513 23.162", "Si 3.841 5.429 25.087", "Si -5.783 6.790 25.090", "Si 1.915 2.705 27.016", "Si -3.859 9.511 27.010", "Si 3.840 5.426 28.933", "Si -5.784 6.787 28.943", "Si 1.915 2.703 30.871", "Si -3.859 9.507 30.853", "Si -1.933 2.710 19.315", "Si -0.008 4.071 19.314", "Si -0.008 5.431 21.239", "Si 1.917 6.792 21.240", "Si -1.933 2.708 23.165", "Si -0.008 4.069 23.162", "Si -0.009 5.429 25.087", "Si 1.916 6.790 25.090", "Si -1.934 2.705 27.016", "Si -0.009 4.066 27.010", "Si -0.010 5.426 28.933", "Si 1.915 6.787 28.943", "Si -1.935 2.703 30.871", "Si -0.010 4.063 30.853", "Si -3.861 5.427 32.769", "Si -1.935 6.786 32.802", "Si -1.937 8.145 34.738", "Si -3.861 4.051 34.671", "Si -3.864 5.401 36.583", "Si -1.937 6.866 36.732", "Si -3.852 9.702 38.624", "Co -1.927 8.334 38.517", "Si -3.853 7.217 38.647", "Co -3.852 5.763 40.330", "Si -5.778 4.417 40.329", "Si -5.775 7.059 40.430", "Co -1.929 8.495 42.187", "Si -3.858 7.157 42.209", "Si -3.851 9.812 42.200", "Si 3.839 5.427 32.769", "Si -5.785 6.786 32.802", "Si 1.913 2.701 34.737", "Si -3.861 9.495 34.671", "Si -3.865 10.845 36.583", "Si -5.787 6.866 36.732", "Si -0.002 4.258 38.624", "Co 1.922 2.890 38.517", "Si -0.003 1.773 38.647", "Co -0.002 0.319 40.330", "Si 1.921 4.417 40.329", "Si -1.925 1.615 40.430", "Co 1.920 3.050 42.187", "Si -0.008 1.713 42.209", "Si -0.002 4.367 42.200", "Si -0.011 5.427 32.769", "Si 1.914 6.786 32.802", "Si -1.937 2.701 34.737", "Si -0.012 4.051 34.671", "Si -0.015 5.401 36.582", "Si -1.938 1.421 36.732", "Si -3.852 4.258 38.624", "Co -1.927 2.890 38.517", "Si -0.003 7.217 38.647", "Co -0.002 5.763 40.330", "Si -1.928 4.417 40.329", "Si -1.926 7.059 40.430", "Co -1.929 3.050 42.187", "Si -0.008 7.157 42.209", "Si -3.851 4.367 42.200", "Co -0.007 5.763 44.041", "Si -1.934 4.454 44.033", "Si -1.929 7.079 44.030", "Co -1.931 3.039 45.856", "Si -0.009 7.176 45.861", "Si -3.854 4.348 45.863", "Co -0.009 5.762 47.708", "Si -1.936 4.451 47.682", "Si -1.931 7.069 47.681", "Co -1.935 3.035 49.510", "Si -0.013 7.189 49.512", "Si -3.857 4.328 49.501", "Co -0.012 5.755 51.332", "Si -1.937 4.436 51.332", "Si -1.937 7.074 51.332", "Co -1.938 3.033 53.167", "Si -0.013 7.158 53.167", "Si -3.863 4.352 53.167", "Co -0.007 0.319 44.040", "Si 1.915 4.454 44.033", "Si -1.929 1.635 44.030", "Co 1.919 3.039 45.857", "Si -0.008 1.732 45.861", "Si -0.005 4.348 45.863", "Co -0.009 0.318 47.708", "Si 1.913 4.451 47.682", "Si -1.931 1.625 47.681", "Co 1.914 3.035 49.510", "Si -0.013 1.745 49.512", "Si -0.007 4.328 49.501", "Co -0.012 0.311 51.332", "Si 1.913 4.436 51.332", "Si -1.937 1.630 51.332", "Co 1.912 3.033 53.167", "Si -0.013 1.714 53.167", "Si -0.013 4.352 53.167", "Co -3.856 5.763 44.041", "Si -5.784 4.454 44.033", "Si -5.779 7.079 44.030", "Co -1.931 8.483 45.856", "Si -3.858 7.176 45.861", "Si -3.855 9.793 45.863", "Co -3.858 5.762 47.708", "Si -5.786 4.451 47.682", "Si -5.780 7.069 47.681", "Co -1.935 8.480 49.510", "Si -3.863 7.190 49.512", "Si -3.857 9.772 49.501", "Co -3.862 5.755 51.332", "Si -5.787 4.436 51.332", "Si -5.787 7.074 51.332", "Co -1.938 8.477 53.167", "Si -3.863 7.158 53.167", "Si -3.863 9.796 53.167"], "doped": ["Si -1.931 8.171 8.003", "Si -3.855 4.066 8.003", "Si -3.855 5.439 9.911", "Si -1.931 6.798 9.912", "Si -1.932 8.159 11.835", "Si -3.857 4.076 11.834", "Si -3.858 5.435 13.759", "Si -1.933 6.796 13.758", "Si -1.934 8.155 15.684", "Si -3.859 4.073 15.684", "Si -3.860 5.432 17.612", "Si -1.935 6.793 17.609", "Si 1.919 2.726 8.003", "Si -3.855 9.510 8.003", "Si 3.844 5.439 9.912", "Si -5.780 6.798 9.912", "Si 1.918 2.715 11.834", "Si -3.857 9.520 11.833", "Si 3.842 5.435 13.757", "Si -5.782 6.796 13.757", "Si 1.916 2.711 15.682", "Si -3.858 9.517 15.681", "Si 3.840 5.432 17.605", "Si -5.784 6.793 17.606", "Si -1.930 2.726 8.003", "Si -0.006 4.066 8.003", "Si -0.006 5.439 9.911", "Si 1.919 6.798 9.911", "Si -1.932 2.715 11.834", "Si -0.007 4.075 11.833", "Si -0.008 5.435 13.757", "Si 1.917 6.796 13.756", "Si -1.934 2.711 15.681", "Si -0.009 4.073 15.680", "Si -0.010 5.432 17.605", "Si 1.915 6.794 17.604", "H -1.930 7.303 6.786", "H -3.856 4.933 6.786", "H -5.779 7.303 6.786", "H -3.856 10.378 6.786", "H -1.930 1.859 6.786", "H -0.006 4.934 6.786", "Si -1.936 8.152 19.535", "Si -3.861 4.070 19.538", "Si -3.862 5.428 21.468", "Si -1.937 6.791 21.461", "Si -1.939 8.149 23.388", "Si -3.863 4.068 23.398", "Si -3.865 5.424 25.333", "Si -1.939 6.787 25.314", "Si -1.940 8.141 27.244", "Si -3.866 4.065 27.270", "Si -3.871 5.422 29.216", "Si -1.943 6.785 29.178", "Si -1.967 8.145 31.112", "Si -3.867 4.065 31.172", "Si 1.914 2.708 19.530", "Si -3.860 9.514 19.528", "Si 3.838 5.430 21.452", "Si -5.786 6.790 21.454", "Si 1.913 2.706 23.378", "Si -3.862 9.512 23.374", "Si 3.837 5.428 25.296", "Si -5.787 6.789 25.303", "Si 1.912 2.707 27.223", "Si -3.861 9.508 27.214", "Si 3.835 5.431 29.127", "Si -5.785 6.787 29.146", "Si 1.939 2.676 31.081", "Si -3.879 9.537 31.056", "Si -1.936 2.709 19.529", "Si -0.011 4.070 19.528", "Si -0.012 5.429 21.451", "Si 1.912 6.791 21.451", "Si -1.938 2.706 23.375", "Si -0.013 4.066 23.372", "Si -0.014 5.427 25.293", "Si 1.910 6.788 25.296", "Si -1.942 2.706 27.217", "Si -0.017 4.065 27.212", "Si -0.012 5.418 29.134", "Si 1.907 6.784 29.130", "Si -1.949 2.711 31.041", "Si -0.002 4.039 31.040", "Si -3.841 5.289 33.235", "Si -1.936 6.800 33.063", "Si -1.660 8.370 34.856", "C -3.859 4.088 34.822", "Si -3.848 5.278 36.402", "Si -1.939 6.860 36.698", "Si -3.868 9.708 38.625", "Co -1.936 8.331 38.487", "Si -3.849 7.208 38.635", "Co -3.856 5.752 40.299", "Si -5.779 4.412 40.311", "Si -5.778 7.053 40.427", "Co -1.933 8.489 42.173", "Si -3.859 7.144 42.196", "Si -3.852 9.805 42.208", "Si 3.799 5.499 32.953", "Si -5.746 6.728 33.010", "Si 1.906 2.728 34.852", "Si -3.794 9.497 34.773", "Si -3.913 10.906 36.606", "Si -5.750 6.791 36.746", "Si 0.004 4.251 38.653", "Co 1.926 2.866 38.507", "Si -0.010 1.764 38.660", "Co -0.006 0.310 40.345", "Si 1.922 4.407 40.336", "Si -1.927 1.609 40.442", "Co 1.920 3.040 42.188", "Si -0.009 1.708 42.215", "Si -0.003 4.359 42.208", "Si -0.020 5.453 32.908", "Si 1.851 6.865 32.994", "Si -2.223 2.931 34.841", "Si -0.090 4.054 34.768", "Si -0.018 5.422 36.636", "Si -1.998 1.493 36.743", "Si -3.850 4.271 38.559", "Co -1.928 2.901 38.546", "Si -0.005 7.218 38.664", "Co -0.001 5.760 40.348", "Si -1.934 4.421 40.339", "Si -1.929 7.058 40.416", "Co -1.932 3.048 42.195", "Si -0.011 7.159 42.215", "Si -3.855 4.367 42.187", "Co -0.008 5.762 44.044", "Si -1.936 4.454 44.035", "Si -1.931 7.080 44.025", "Co -1.934 3.038 45.857", "Si -0.010 7.177 45.861", "Si -3.857 4.348 45.860", "Co -0.010 5.760 47.705", "Si -1.938 4.450 47.682", "Si -1.932 7.067 47.680", "Co -1.935 3.035 49.510", "Si -0.014 7.187 49.511", "Si -3.858 4.325 49.501", "Co -0.012 5.755 51.332", "Si -1.937 4.436 51.332", "Si -1.937 7.074 51.332", "Co -1.938 3.033 53.167", "Si -0.013 7.158 53.167", "Si -3.863 4.352 53.167", "Co -0.009 0.315 44.047", "Si 1.913 4.446 44.033", "Si -1.929 1.630 44.034", "Co 1.917 3.033 45.858", "Si -0.011 1.731 45.864", "Si -0.005 4.344 45.863", "Co -0.011 0.314 47.707", "Si 1.911 4.448 47.681", "Si -1.932 1.623 47.682", "Co 1.913 3.034 49.510", "Si -0.015 1.744 49.510", "Si -0.007 4.328 49.502", "Co -0.012 0.311 51.332", "Si 1.913 4.436 51.332", "Si -1.937 1.630 51.332", "Co 1.912 3.033 53.167", "Si -0.013 1.714 53.167", "Si -0.013 4.352 53.167", "Co -3.858 5.759 44.032", "Si -5.787 4.445 44.026", "Si -5.780 7.073 44.030", "Co -1.933 8.480 45.854", "Si -3.860 7.170 45.857", "Si -3.856 9.785 45.864", "Co -3.859 5.759 47.707", "Si -5.787 4.448 47.681", "Si -5.781 7.065 47.682", "Co -1.936 8.478 49.510", "Si -3.865 7.189 49.511", "Si -3.857 9.770 49.502", "Co -3.862 5.755 51.332", "Si -5.787 4.436 51.332", "Si -5.787 7.074 51.332", "Co -1.938 8.477 53.167", "Si -3.863 7.158 53.167", "Si -3.863 9.796 53.167"]}, "notes_on_the_results": {"warnings": ["At the interface r²SCAN puts C 0.12 eV lower as an interstitial, so the main values aren't those of its lowest site.", "Inside CoSi₂, r²SCAN puts C 1.23 eV lower in place of Co, so the main value from there isn't counted from its lowest site.", "In r²SCAN the segregation energy from CoSi₂ changes by +0.18 eV at the lower density, so the main value isn't a lone dopant's."]}, "run_times": ["r²SCAN relaxation in our DFT code, 22 runs (183 to 366 atoms): 172 to 527 s each on 16 vCPUs (AMD EPYC, Intel Xeon).", "search of the dopant's sites with the learned potential PET-MAD (183 atoms): 973 s on 16 vCPUs (AMD EPYC).", "r²SCAN single point in our DFT code, 35 runs (2 to 184 atoms): 3 to 1,642 s each on 16 vCPUs (AMD EPYC).", "HSE06 single point in our DFT code, 12 runs (183 to 184 atoms): 328 to 817 s each on 32 vCPUs (AMD EPYC).", "HSE06 single point in our DFT code, 4 runs (2 to 183 atoms): 7 to 300 s each on 16 vCPUs (AMD EPYC).", "HSE06 single point in our DFT code, 3 runs (183 atoms): 2,092 to 7,771 s each on 60 vCPUs (AMD EPYC, Intel Xeon).", "r²SCAN relaxation in our DFT code, 3 runs (366 atoms): 338 to 412 s each on 32 vCPUs (AMD EPYC).", "r²SCAN single point in our DFT code, 4 runs (366 atoms): 238 to 487 s each on 32 vCPUs (AMD EPYC).", "r²SCAN band edges of a bulk crystal in our DFT code, 2 runs (2 atoms): 5 s each on 16 vCPUs (AMD EPYC).", "HSE06 band edges of a bulk crystal in our DFT code (2 atoms): 7 s on 16 vCPUs (AMD EPYC)."]}